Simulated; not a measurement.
{"material": "amorphous Hf₀.₇Sc₀.₃O₁.₈₅ on 4H-SiC", "family": "amorphous insulators on GaN and silicon carbide", "design": {"channel": "4H-SiC", "host": "Hf", "guest": "Sc", "share": 0.3, "nitrogen": 0}, "what": "one periodic stack of amorphous Hf₀.₇Sc₀.₃O₁.₈₅ and 4H-SiC(0001), with two interfaces", "formula": "Hf23Sc10C120H24O73Si120", "method": "Quenched from the melt with the learned potential PET-MAD, and partly relaxed in r²SCAN with the channel's inner planes held. The barriers use this stack's line-up, HSE06 edges for the channel, and dielectric-dependent PBE0 edges for the vibrating glass. The channel is two mirrored halves, whose backs are capped with hydrogen and face each other across a gap.", "check_against_measurements": {"summary": "Barriers for holes were compared with 18 photoemission values from three groups, mostly of simple oxides on GaN. A change of insulator within one group's values was 0.63 eV off, against 1.03 eV for predicting no change, but among the metal oxides alone it was hardly better than predicting no change. Barriers for electrons failed the same check (1.6 eV off, no better than no change), and oxynitrides, the interface's own dipole and the other properties are unchecked.", "properties": {"barrier for holes": {"bar": "missed, with an error in a change of 0.63 eV, where 0.5 was allowed and predicting no change gives 1.03", "least_change_taken_as_resolved": "0.65 eV"}}, "failed": {"barrier for electrons": "an error in a change of 1.63 eV, against a bar of 0.50 and 1.60 for predicting no change"}}, "known_limit": "Against 12 measured cases on GaN and SiC, ten of this method's conduction edges were within about 0.8 eV, as often high as low. MgO's was about 3 eV too low, and that of an oxide of Al and Ti 1.5 eV too high. So a change in the barrier for electrons between insulators was no better than predicting none.", "caveats": ["By our own rule, a cell is partly crystallised if its cations' strongest Bragg peak is over half a perfect crystal's. Glassy ones have 0.15 to 0.4 of it, and some lie between.", "The hybrid's gaps of these glasses can miss those of real films by about 2 eV either way. Silica's is 9.9 eV against a measured 8.9 (Afanas'ev and Stesmans, 2000), and MgO's barriers on GaN are 2.3 eV for holes and 0.1 for electrons, against a measured 1.2 and 2.8 (Supardan and colleagues, 2019)."], "against_photoemission": "This very pair wasn't compared. In the check's HfO₂ on 4H-SiC, the insulator's conduction edge over the channel's valence edge is 0.23 eV above one group's measured value, and the barrier for holes is 0.57 eV above one group's measured value. This design may miss by another amount.", "quench_ps": 13.8, "partly_crystallised": false, "strongest_bragg_peak_of_the_cations": 0.486, "barriers_ev": {"electrons": 0.647, "holes": 2.42}, "r2scan_gap_at_one_k_point_ev": 2.669, "largest_force_left_ev_angstrom": 0.053, "structure_from_learned_potential": {"lattice_angstrom": [[9.228, 5.328, 0.0], [-9.228, 5.328, 0.0], [0.0, 0.0, 43.556]], "sites_fractional": [["Si", 0.9988, 0.5005, 0.6293], ["Si", 0.1629, 0.8317, 0.6294], ["Si", 0.9977, 0.9986, 0.63], ["Si", 0.1662, 0.3381, 0.6293], ["Si", 0.3351, 0.669, 0.6277], ["Si", 0.3304, 0.1681, 0.6311], ["Si", 0.4982, 0.502, 0.6282], ["Si", 0.6639, 0.8349, 0.6301], ["Si", 0.4972, 0.0004, 0.6304], ["Si", 0.6661, 0.3344, 0.6303], ["Si", 0.828, 0.6662, 0.6288], ["Si", 0.8322, 0.1683, 0.6302], ["C", 0.1658, 0.6662, 0.6148], ["C", 0.3305, 0.0009, 0.616], ["C", 0.1636, 0.1678, 0.6158], ["C", 0.3323, 0.5011, 0.6138], ["C", 0.5003, 0.8357, 0.6145], ["C", 0.4991, 0.334, 0.6155], ["C", 0.6641, 0.6691, 0.6147], ["C", 0.8316, 0.001, 0.6159], ["C", 0.6655, 0.1672, 0.6156], ["C", 0.8328, 0.5014, 0.6152], ["C", 0.9968, 0.8329, 0.6147], ["C", 0.9979, 0.3338, 0.615], ["Si", 0.1663, 0.6665, 0.5714], ["Si", 0.3329, 0.0004, 0.5721], ["Si", 0.166, 0.1667, 0.572], ["Si", 0.3331, 0.5, 0.571], ["Si", 0.5004, 0.834, 0.5714], ["Si", 0.4998, 0.333, 0.5719], ["Si", 0.6662, 0.6673, 0.5713], ["Si", 0.8329, 0.0002, 0.5719], ["Si", 0.6664, 0.1666, 0.572], ["Si", 0.8333, 0.5002, 0.5716], ["Si", 0.9995, 0.8334, 0.5715], ["Si", 0.9994, 0.3331, 0.5715], ["C", 0.1667, 0.5, 0.557], ["C", 0.3333, 0.8333, 0.557], ["C", 0.1667, 1.0, 0.557], ["C", 0.3333, 0.3333, 0.557], ["C", 0.5, 0.6667, 0.557], ["C", 0.5, 0.1667, 0.557], ["C", 0.6667, 0.5, 0.557], ["C", 0.8333, 0.8333, 0.557], ["C", 0.6667, 1.0, 0.557], ["C", 0.8333, 0.3333, 0.557], ["C", 0.0, 0.6667, 0.557], ["C", 0.0, 0.1667, 0.557], ["Si", 0.1667, 0.5, 0.5136], ["Si", 0.3333, 0.8333, 0.5136], ["Si", 0.1667, 1.0, 0.5136], ["Si", 0.3333, 0.3333, 0.5136], ["Si", 0.5, 0.6667, 0.5136], ["Si", 0.5, 0.1667, 0.5136], ["Si", 0.6667, 0.5, 0.5136], ["Si", 0.8333, 0.8333, 0.5136], ["Si", 0.6667, 1.0, 0.5136], ["Si", 0.8333, 0.3333, 0.5136], ["Si", 0.0, 0.6667, 0.5136], ["Si", 0.0, 0.1667, 0.5136], ["C", 0.1667, 0.6667, 0.4991], ["C", 0.3333, 0.0, 0.4991], ["C", 0.1667, 0.1667, 0.4991], ["C", 0.3333, 0.5, 0.4991], ["C", 0.5, 0.8333, 0.4991], ["C", 0.5, 0.3333, 0.4991], ["C", 0.6667, 0.6667, 0.4991], ["C", 0.8333, 0.0, 0.4991], ["C", 0.6667, 0.1667, 0.4991], ["C", 0.8333, 0.5, 0.4991], ["C", 0.0, 0.8333, 0.4991], ["C", 0.0, 0.3333, 0.4991], ["Si", 0.1667, 0.6667, 0.4557], ["Si", 0.3333, 0.0, 0.4557], ["Si", 0.1667, 0.1667, 0.4557], ["Si", 0.3333, 0.5, 0.4557], ["Si", 0.5, 0.8333, 0.4557], ["Si", 0.5, 0.3333, 0.4557], ["Si", 0.6667, 0.6667, 0.4557], ["Si", 0.8333, 0.0, 0.4557], ["Si", 0.6667, 0.1667, 0.4557], ["Si", 0.8333, 0.5, 0.4557], ["Si", 0.0, 0.8333, 0.4557], ["Si", 0.0, 0.3333, 0.4557], ["C", 1.0, 0.5, 0.4414], ["C", 0.1667, 0.8333, 0.4414], ["C", 0.0, 0.0, 0.4414], ["C", 0.1667, 0.3333, 0.4414], ["C", 0.3333, 0.6667, 0.4414], ["C", 0.3333, 0.1667, 0.4414], ["C", 0.5, 0.5, 0.4414], ["C", 0.6667, 0.8333, 0.4414], ["C", 0.5, 1.0, 0.4414], ["C", 0.6667, 0.3333, 0.4414], ["C", 0.8333, 0.6667, 0.4414], ["C", 0.8333, 0.1667, 0.4414], ["Si", 1.0, 0.5, 0.3979], ["Si", 0.1667, 0.8333, 0.3979], ["Si", 0.0, 0.0, 0.3979], ["Si", 0.1667, 0.3333, 0.3979], ["Si", 0.3333, 0.6667, 0.3979], ["Si", 0.3333, 0.1667, 0.3979], ["Si", 0.5, 0.5, 0.3979], ["Si", 0.6667, 0.8333, 0.3979], ["Si", 0.5, 1.0, 0.3979], ["Si", 0.6667, 0.3333, 0.3979], ["Si", 0.8333, 0.6667, 0.3979], ["Si", 0.8333, 0.1667, 0.3979], ["C", 0.1667, 0.6667, 0.3835], ["C", 0.3333, 0.0, 0.3835], ["C", 0.1667, 0.1667, 0.3835], ["C", 0.3333, 0.5, 0.3835], ["C", 0.5, 0.8333, 0.3835], ["C", 0.5, 0.3333, 0.3835], ["C", 0.6667, 0.6667, 0.3835], ["C", 0.8333, 0.0, 0.3835], ["C", 0.6667, 0.1667, 0.3835], ["C", 0.8333, 0.5, 0.3835], ["C", 0.0, 0.8333, 0.3835], ["C", 0.0, 0.3333, 0.3835], ["H", 0.1667, 0.6667, 0.3589], ["H", 0.3333, 0.0, 0.3589], ["H", 0.1667, 0.1667, 0.3589], ["H", 0.3333, 0.5, 0.3589], ["H", 0.5, 0.8333, 0.3589], ["H", 0.5, 0.3333, 0.3589], ["H", 0.6667, 0.6667, 0.3589], ["H", 0.8333, 0.0, 0.3589], ["H", 0.6667, 0.1667, 0.3589], ["H", 0.8333, 0.5, 0.3589], ["H", 0.0, 0.8333, 0.3589], ["H", 0.0, 0.3333, 0.3589], ["Si", 0.9984, 0.5012, 0.0012], ["Si", 0.1682, 0.8382, 0.9996], ["Si", 0.9964, 0.998, 0.9981], ["Si", 0.1647, 0.3319, 0.0001], ["Si", 0.332, 0.6657, 0.0013], ["Si", 0.3405, 0.1713, 0.9976], ["Si", 0.5, 0.4991, 0.0008], ["Si", 0.6663, 0.8328, 0.0019], ["Si", 0.499, 0.9977, 0.0002], ["Si", 0.6693, 0.3356, 0.0009], ["Si", 0.8347, 0.6675, 0.9995], ["Si", 0.8308, 0.1672, 0.0001], ["C", 0.1669, 0.6691, 0.0141], ["C", 0.3346, 0.0032, 0.0141], ["C", 0.1676, 0.1653, 0.012], ["C", 0.3323, 0.4985, 0.0147], ["C", 0.4989, 0.8313, 0.0151], ["C", 0.5018, 0.3348, 0.0145], ["C", 0.6668, 0.6661, 0.0146], ["C", 0.8332, 0.0014, 0.0141], ["C", 0.6658, 0.1666, 0.0146], ["C", 0.834, 0.5018, 0.0151], ["C", 0.0002, 0.8352, 0.0141], ["C", 0.9986, 0.3328, 0.0145], ["Si", 0.1667, 0.6675, 0.0578], ["Si", 0.3334, 0.001, 0.0574], ["Si", 0.1669, 0.1658, 0.0568], ["Si", 0.3331, 0.4996, 0.058], ["Si", 0.4996, 0.833, 0.0582], ["Si", 0.5, 0.3332, 0.0578], ["Si", 0.6668, 0.6664, 0.0579], ["Si", 0.8338, 0.0005, 0.0577], ["Si", 0.6665, 0.1666, 0.0578], ["Si", 0.8335, 0.5005, 0.0581], ["Si", 0.0002, 0.834, 0.0574], ["Si", 0.9995, 0.3329, 0.0579], ["C", 0.1667, 0.5, 0.0721], ["C", 0.3333, 0.8333, 0.0721], ["C", 0.1667, 1.0, 0.0721], ["C", 0.3333, 0.3333, 0.0721], ["C", 0.5, 0.6667, 0.0721], ["C", 0.5, 0.1667, 0.0721], ["C", 0.6667, 0.5, 0.0721], ["C", 0.8333, 0.8333, 0.0721], ["C", 0.6667, 1.0, 0.0721], ["C", 0.8333, 0.3333, 0.0721], ["C", 0.0, 0.6667, 0.0721], ["C", 0.0, 0.1667, 0.0721], ["Si", 0.1667, 0.5, 0.1156], ["Si", 0.3333, 0.8333, 0.1156], ["Si", 0.1667, 1.0, 0.1156], ["Si", 0.3333, 0.3333, 0.1156], ["Si", 0.5, 0.6667, 0.1156], ["Si", 0.5, 0.1667, 0.1156], ["Si", 0.6667, 0.5, 0.1156], ["Si", 0.8333, 0.8333, 0.1156], ["Si", 0.6667, 1.0, 0.1156], ["Si", 0.8333, 0.3333, 0.1156], ["Si", 0.0, 0.6667, 0.1156], ["Si", 0.0, 0.1667, 0.1156], ["C", 0.1667, 0.6667, 0.1301], ["C", 0.3333, 0.0, 0.1301], ["C", 0.1667, 0.1667, 0.1301], ["C", 0.3333, 0.5, 0.1301], ["C", 0.5, 0.8333, 0.1301], ["C", 0.5, 0.3333, 0.1301], ["C", 0.6667, 0.6667, 0.1301], ["C", 0.8333, 0.0, 0.1301], ["C", 0.6667, 0.1667, 0.1301], ["C", 0.8333, 0.5, 0.1301], ["C", 0.0, 0.8333, 0.1301], ["C", 0.0, 0.3333, 0.1301], ["Si", 0.1667, 0.6667, 0.1734], ["Si", 0.3333, 0.0, 0.1734], ["Si", 0.1667, 0.1667, 0.1734], ["Si", 0.3333, 0.5, 0.1734], ["Si", 0.5, 0.8333, 0.1734], ["Si", 0.5, 0.3333, 0.1734], ["Si", 0.6667, 0.6667, 0.1734], ["Si", 0.8333, 0.0, 0.1734], ["Si", 0.6667, 0.1667, 0.1734], ["Si", 0.8333, 0.5, 0.1734], ["Si", 0.0, 0.8333, 0.1734], ["Si", 0.0, 0.3333, 0.1734], ["C", 1.0, 0.5, 0.1878], ["C", 0.1667, 0.8333, 0.1878], ["C", 0.0, 0.0, 0.1878], ["C", 0.1667, 0.3333, 0.1878], ["C", 0.3333, 0.6667, 0.1878], ["C", 0.3333, 0.1667, 0.1878], ["C", 0.5, 0.5, 0.1878], ["C", 0.6667, 0.8333, 0.1878], ["C", 0.5, 1.0, 0.1878], ["C", 0.6667, 0.3333, 0.1878], ["C", 0.8333, 0.6667, 0.1878], ["C", 0.8333, 0.1667, 0.1878], ["Si", 1.0, 0.5, 0.2312], ["Si", 0.1667, 0.8333, 0.2312], ["Si", 0.0, 0.0, 0.2312], ["Si", 0.1667, 0.3333, 0.2312], ["Si", 0.3333, 0.6667, 0.2312], ["Si", 0.3333, 0.1667, 0.2312], ["Si", 0.5, 0.5, 0.2312], ["Si", 0.6667, 0.8333, 0.2312], ["Si", 0.5, 1.0, 0.2312], ["Si", 0.6667, 0.3333, 0.2312], ["Si", 0.8333, 0.6667, 0.2312], ["Si", 0.8333, 0.1667, 0.2312], ["C", 0.1667, 0.6667, 0.2457], ["C", 0.3333, 0.0, 0.2457], ["C", 0.1667, 0.1667, 0.2457], ["C", 0.3333, 0.5, 0.2457], ["C", 0.5, 0.8333, 0.2457], ["C", 0.5, 0.3333, 0.2457], ["C", 0.6667, 0.6667, 0.2457], ["C", 0.8333, 0.0, 0.2457], ["C", 0.6667, 0.1667, 0.2457], ["C", 0.8333, 0.5, 0.2457], ["C", 0.0, 0.8333, 0.2457], ["C", 0.0, 0.3333, 0.2457], ["H", 0.1667, 0.6667, 0.2703], ["H", 0.3333, 0.0, 0.2703], ["H", 0.1667, 0.1667, 0.2703], ["H", 0.3333, 0.5, 0.2703], ["H", 0.5, 0.8333, 0.2703], ["H", 0.5, 0.3333, 0.2703], ["H", 0.6667, 0.6667, 0.2703], ["H", 0.8333, 0.0, 0.2703], ["H", 0.6667, 0.1667, 0.2703], ["H", 0.8333, 0.5, 0.2703], ["H", 0.0, 0.8333, 0.2703], ["H", 0.0, 0.3333, 0.2703], ["O", 0.6748, 0.0164, 0.7215], ["O", 0.4036, 0.3128, 0.8933], ["Hf", 0.6547, 0.2312, 0.8267], ["Hf", 0.8482, 0.0138, 0.6987], ["O", 0.7392, 0.3099, 0.7406], ["Hf", 0.3424, 0.4395, 0.8738], ["O", 0.4996, 0.4995, 0.9625], ["O", 0.9863, 0.1473, 0.7848], ["O", 0.0123, 0.4206, 0.7273], ["O", 0.0024, 0.6824, 0.8986], ["O", 0.2485, 0.2332, 0.7583], ["O", 0.8898, 0.8971, 0.9021], ["O", 0.5232, 0.4187, 0.7199], ["O", 0.8399, 0.1726, 0.6688], ["Sc", 0.8222, 0.3374, 0.6945], ["O", 0.0008, 0.4986, 0.9635], ["O", 0.6604, 0.8371, 0.6687], ["O", 0.2606, 0.4426, 0.7228], ["O", 0.2761, 0.7339, 0.7195], ["O", 0.3208, 0.7582, 0.8463], ["Sc", 0.0676, 0.0308, 0.7603], ["Hf", 0.7696, 0.2772, 0.9275], ["O", 0.1886, 0.9548, 0.7858], ["Hf", 0.6138, 0.0989, 0.7565], ["Hf", 0.5047, 0.6715, 0.9357], ["O", 0.3204, 0.5549, 0.9075], ["O", 0.8488, 0.3418, 0.8504], ["O", 0.5145, 0.5772, 0.8487], ["Hf", 0.0689, 0.0321, 0.8779], ["O", 0.8203, 0.6978, 0.8482], ["Hf", 0.5405, 0.3694, 0.9277], ["O", 0.1582, 0.3392, 0.9623], ["O", 0.8303, 0.8288, 0.7163], ["O", 0.4923, 0.9829, 0.9635], ["O", 0.8129, 0.6646, 0.6666], ["Hf", 0.4669, 0.6853, 0.7658], ["Hf", 0.1048, 0.332, 0.7579], ["O", 0.4539, 0.8708, 0.7678], ["O", 0.6023, 0.8374, 0.9057], ["O", 0.1227, 0.9232, 0.8468], ["Sc", 0.4872, 0.8434, 0.695], ["O", 0.9469, 0.0828, 0.8472], ["Hf", 0.5045, 0.8936, 0.8678], ["Hf", 0.9744, 0.2667, 0.8695], ["O", 0.6599, 0.4193, 0.8394], ["O", 0.002, 0.1446, 0.7267], ["Hf", 0.9892, 0.7942, 0.6959], ["O", 0.6818, 0.3391, 0.6675], ["Hf", 0.8143, 0.9851, 0.8092], ["Sc", 0.6957, 0.7467, 0.8758], ["O", 0.5289, 0.0776, 0.8538], ["O", 0.8044, 0.1333, 0.9015], ["Sc", 0.9954, 0.8124, 0.9353], ["Hf", 0.4555, 0.2958, 0.7567], ["Hf", 0.1805, 0.8037, 0.8739], ["O", 0.6726, 0.8875, 0.8474], ["Sc", 0.8047, 0.9911, 0.9332], ["O", 0.9728, 0.9841, 0.9603], ["Hf", 0.1812, 0.5381, 0.6963], ["O", 0.1773, 0.9673, 0.9056], ["O", 0.8419, 0.6725, 0.9625], ["O", 0.5568, 0.1813, 0.9176], ["O", 0.9195, 0.6119, 0.7207], ["O", 0.1661, 0.4241, 0.8486], ["O", 0.4275, 0.0836, 0.7412], ["O", 0.9845, 0.9825, 0.6679], ["O", 0.1801, 0.3649, 0.6668], ["O", 0.6605, 0.8287, 0.9636], ["O", 0.4945, 0.9891, 0.6674], ["Hf", 0.9119, 0.5035, 0.7587], ["O", 0.7093, 0.1001, 0.7985], ["O", 0.6808, 0.3448, 0.9635], ["O", 0.5591, 0.2332, 0.7883], ["O", 0.5058, 0.4762, 0.7814], ["O", 0.0012, 0.4905, 0.6676], ["O", 0.3696, 0.1878, 0.96], ["O", 0.8223, 0.1646, 0.9618], ["O", 0.53, 0.701, 0.7231], ["O", 0.8307, 0.5907, 0.7901], ["O", 0.9177, 0.8827, 0.793], ["O", 0.6395, 0.7631, 0.7935], ["O", 0.1715, 0.8516, 0.9619], ["Hf", 0.6521, 0.583, 0.8124], ["Sc", 0.1583, 0.5601, 0.8147], ["O", 0.0408, 0.6408, 0.8408], ["O", 0.495, 0.5091, 0.666], ["O", 0.3245, 0.1818, 0.668], ["O", 0.1322, 0.2361, 0.8905], ["Hf", 0.8479, 0.5293, 0.8666], ["Hf", 0.2631, 0.8739, 0.7515], ["Hf", 0.1452, 0.4819, 0.9375], ["O", 0.5951, 0.5849, 0.909], ["O", 0.3275, 0.6503, 0.9628], ["O", 0.7436, 0.4381, 0.9062], ["O", 0.1111, 0.6899, 0.7787], ["Hf", 0.0238, 0.7857, 0.8079], ["O", 0.3557, 0.8646, 0.9016], ["O", 0.3412, 0.6725, 0.6656], ["O", 0.1409, 0.8141, 0.6663], ["Sc", 0.3382, 0.3428, 0.6919], ["Sc", 0.6456, 0.6307, 0.6992], ["Sc", 0.3677, 0.0124, 0.9342], ["O", 0.1276, 0.9226, 0.7281], ["O", 0.9878, 0.4012, 0.906], ["O", 0.2751, 0.5309, 0.7824], ["O", 0.9949, 0.4081, 0.7875]]}, "structure_after_r2scan": {"lattice_angstrom": [[9.228, 5.328, 0.0], [-9.228, 5.328, 0.0], [0.0, 0.0, 43.556]], "sites_fractional": [["Si", 0.9998, 0.4994, 0.6289], ["Si", 0.164, 0.8312, 0.6291], ["Si", 0.999, 0.9976, 0.6296], ["Si", 0.1673, 0.3372, 0.6289], ["Si", 0.3358, 0.6679, 0.6275], ["Si", 0.3314, 0.1673, 0.6306], ["Si", 0.4991, 0.5009, 0.6279], ["Si", 0.665, 0.8337, 0.6298], ["Si", 0.4983, 0.9995, 0.6301], ["Si", 0.6671, 0.3332, 0.6299], ["Si", 0.8295, 0.6654, 0.6285], ["Si", 0.8334, 0.1671, 0.6299], ["C", 0.1666, 0.6657, 0.6148], ["C", 0.3316, 0.0002, 0.6159], ["C", 0.1644, 0.1671, 0.6157], ["C", 0.3334, 0.5005, 0.6137], ["C", 0.5009, 0.8347, 0.6144], ["C", 0.5002, 0.3332, 0.6153], ["C", 0.6652, 0.668, 0.6146], ["C", 0.8327, 0.0001, 0.6158], ["C", 0.6663, 0.1661, 0.6155], ["C", 0.8336, 0.5006, 0.6151], ["C", 0.9979, 0.8321, 0.6145], ["C", 0.9988, 0.3329, 0.6149], ["Si", 0.1664, 0.6663, 0.5714], ["Si", 0.3331, 0.0002, 0.5721], ["Si", 0.1661, 0.1666, 0.5719], ["Si", 0.3333, 0.4999, 0.5709], ["Si", 0.5005, 0.8337, 0.5714], ["Si", 0.5, 0.3329, 0.5718], ["Si", 0.6663, 0.6671, 0.5713], ["Si", 0.833, 0.0, 0.5718], ["Si", 0.6665, 0.1664, 0.5719], ["Si", 0.8335, 0.5, 0.5716], ["Si", 0.9996, 0.8332, 0.5714], ["Si", 0.9996, 0.3329, 0.5715], ["C", 0.1667, 0.5, 0.557], ["C", 0.3333, 0.8333, 0.557], ["C", 0.1667, 1.0, 0.557], ["C", 0.3333, 0.3333, 0.557], ["C", 0.5, 0.6667, 0.557], ["C", 0.5, 0.1667, 0.557], ["C", 0.6667, 0.5, 0.557], ["C", 0.8333, 0.8333, 0.557], ["C", 0.6667, 1.0, 0.557], ["C", 0.8333, 0.3333, 0.557], ["C", 0.0, 0.6667, 0.557], ["C", 0.0, 0.1667, 0.557], ["Si", 0.1667, 0.5, 0.5136], ["Si", 0.3333, 0.8333, 0.5136], ["Si", 0.1667, 1.0, 0.5136], ["Si", 0.3333, 0.3333, 0.5136], ["Si", 0.5, 0.6667, 0.5136], ["Si", 0.5, 0.1667, 0.5136], ["Si", 0.6667, 0.5, 0.5136], ["Si", 0.8333, 0.8333, 0.5136], ["Si", 0.6667, 1.0, 0.5136], ["Si", 0.8333, 0.3333, 0.5136], ["Si", 0.0, 0.6667, 0.5136], ["Si", 0.0, 0.1667, 0.5136], ["C", 0.1667, 0.6667, 0.4991], ["C", 0.3333, 0.0, 0.4991], ["C", 0.1667, 0.1667, 0.4991], ["C", 0.3333, 0.5, 0.4991], ["C", 0.5, 0.8333, 0.4991], ["C", 0.5, 0.3333, 0.4991], ["C", 0.6667, 0.6667, 0.4991], ["C", 0.8333, 0.0, 0.4991], ["C", 0.6667, 0.1667, 0.4991], ["C", 0.8333, 0.5, 0.4991], ["C", 0.0, 0.8333, 0.4991], ["C", 0.0, 0.3333, 0.4991], ["Si", 0.1667, 0.6667, 0.4557], ["Si", 0.3333, 0.0, 0.4557], ["Si", 0.1667, 0.1667, 0.4557], ["Si", 0.3333, 0.5, 0.4557], ["Si", 0.5, 0.8333, 0.4557], ["Si", 0.5, 0.3333, 0.4557], ["Si", 0.6667, 0.6667, 0.4557], ["Si", 0.8333, 0.0, 0.4557], ["Si", 0.6667, 0.1667, 0.4557], ["Si", 0.8333, 0.5, 0.4557], ["Si", 0.0, 0.8333, 0.4557], ["Si", 0.0, 0.3333, 0.4557], ["C", 1.0, 0.5, 0.4414], ["C", 0.1667, 0.8333, 0.4414], ["C", 0.0, 0.0, 0.4414], ["C", 0.1667, 0.3333, 0.4414], ["C", 0.3333, 0.6667, 0.4414], ["C", 0.3333, 0.1667, 0.4414], ["C", 0.5, 0.5, 0.4414], ["C", 0.6667, 0.8333, 0.4414], ["C", 0.5, 1.0, 0.4414], ["C", 0.6667, 0.3333, 0.4414], ["C", 0.8333, 0.6667, 0.4414], ["C", 0.8333, 0.1667, 0.4414], ["Si", 1.0, 0.5, 0.3979], ["Si", 0.1667, 0.8333, 0.3979], ["Si", 0.0, 0.0, 0.3979], ["Si", 0.1667, 0.3333, 0.3979], ["Si", 0.3333, 0.6667, 0.3979], ["Si", 0.3333, 0.1667, 0.3979], ["Si", 0.5, 0.5, 0.3979], ["Si", 0.6667, 0.8333, 0.3979], ["Si", 0.5, 1.0, 0.3979], ["Si", 0.6667, 0.3333, 0.3979], ["Si", 0.8333, 0.6667, 0.3979], ["Si", 0.8333, 0.1667, 0.3979], ["C", 0.1667, 0.6667, 0.3835], ["C", 0.3333, 0.0, 0.3835], ["C", 0.1667, 0.1667, 0.3835], ["C", 0.3333, 0.5, 0.3835], ["C", 0.5, 0.8333, 0.3835], ["C", 0.5, 0.3333, 0.3835], ["C", 0.6667, 0.6667, 0.3835], ["C", 0.8333, 0.0, 0.3835], ["C", 0.6667, 0.1667, 0.3835], ["C", 0.8333, 0.5, 0.3835], ["C", 0.0, 0.8333, 0.3835], ["C", 0.0, 0.3333, 0.3835], ["H", 0.1667, 0.6667, 0.3589], ["H", 0.3333, 0.0, 0.3589], ["H", 0.1667, 0.1667, 0.3589], ["H", 0.3333, 0.5, 0.3589], ["H", 0.5, 0.8333, 0.3589], ["H", 0.5, 0.3333, 0.3589], ["H", 0.6667, 0.6667, 0.3589], ["H", 0.8333, 0.0, 0.3589], ["H", 0.6667, 0.1667, 0.3589], ["H", 0.8333, 0.5, 0.3589], ["H", 0.0, 0.8333, 0.3589], ["H", 0.0, 0.3333, 0.3589], ["Si", 0.9986, 0.5, 0.0011], ["Si", 0.1686, 0.8368, 0.9996], ["Si", 0.9968, 0.9969, 0.998], ["Si", 0.1647, 0.3312, 0.9999], ["Si", 0.3326, 0.665, 0.0012], ["Si", 0.3407, 0.1702, 0.9974], ["Si", 0.5003, 0.4978, 0.0008], ["Si", 0.6663, 0.8315, 0.0017], ["Si", 0.4994, 0.9966, 0.0001], ["Si", 0.6697, 0.3344, 0.0007], ["Si", 0.8347, 0.6663, 0.9993], ["Si", 0.8308, 0.1657, 0.0001], ["C", 0.1671, 0.668, 0.014], ["C", 0.3348, 0.0021, 0.014], ["C", 0.1678, 0.1648, 0.0118], ["C", 0.3325, 0.4976, 0.0145], ["C", 0.4994, 0.8305, 0.015], ["C", 0.5021, 0.3338, 0.0143], ["C", 0.6671, 0.6652, 0.0144], ["C", 0.8333, 0.0002, 0.014], ["C", 0.666, 0.1657, 0.0145], ["C", 0.8341, 0.5008, 0.0149], ["C", 0.0005, 0.834, 0.014], ["C", 0.9987, 0.3318, 0.0144], ["Si", 0.1667, 0.6672, 0.0577], ["Si", 0.3334, 0.0008, 0.0574], ["Si", 0.1669, 0.1657, 0.0567], ["Si", 0.3331, 0.4994, 0.0579], ["Si", 0.4996, 0.8327, 0.0581], ["Si", 0.5001, 0.333, 0.0577], ["Si", 0.6669, 0.6661, 0.0578], ["Si", 0.8336, 0.0002, 0.0577], ["Si", 0.6664, 0.1665, 0.0577], ["Si", 0.8335, 0.5004, 0.058], ["Si", 0.0002, 0.8337, 0.0574], ["Si", 0.9994, 0.3327, 0.0578], ["C", 0.1667, 0.5, 0.0721], ["C", 0.3333, 0.8333, 0.0721], ["C", 0.1667, 1.0, 0.0721], ["C", 0.3333, 0.3333, 0.0721], ["C", 0.5, 0.6667, 0.0721], ["C", 0.5, 0.1667, 0.0721], ["C", 0.6667, 0.5, 0.0721], ["C", 0.8333, 0.8333, 0.0721], ["C", 0.6667, 1.0, 0.0721], ["C", 0.8333, 0.3333, 0.0721], ["C", 0.0, 0.6667, 0.0721], ["C", 0.0, 0.1667, 0.0721], ["Si", 0.1667, 0.5, 0.1156], ["Si", 0.3333, 0.8333, 0.1156], ["Si", 0.1667, 1.0, 0.1156], ["Si", 0.3333, 0.3333, 0.1156], ["Si", 0.5, 0.6667, 0.1156], ["Si", 0.5, 0.1667, 0.1156], ["Si", 0.6667, 0.5, 0.1156], ["Si", 0.8333, 0.8333, 0.1156], ["Si", 0.6667, 1.0, 0.1156], ["Si", 0.8333, 0.3333, 0.1156], ["Si", 0.0, 0.6667, 0.1156], ["Si", 0.0, 0.1667, 0.1156], ["C", 0.1667, 0.6667, 0.1301], ["C", 0.3333, 0.0, 0.1301], ["C", 0.1667, 0.1667, 0.1301], ["C", 0.3333, 0.5, 0.1301], ["C", 0.5, 0.8333, 0.1301], ["C", 0.5, 0.3333, 0.1301], ["C", 0.6667, 0.6667, 0.1301], ["C", 0.8333, 0.0, 0.1301], ["C", 0.6667, 0.1667, 0.1301], ["C", 0.8333, 0.5, 0.1301], ["C", 0.0, 0.8333, 0.1301], ["C", 0.0, 0.3333, 0.1301], ["Si", 0.1667, 0.6667, 0.1734], ["Si", 0.3333, 0.0, 0.1734], ["Si", 0.1667, 0.1667, 0.1734], ["Si", 0.3333, 0.5, 0.1734], ["Si", 0.5, 0.8333, 0.1734], ["Si", 0.5, 0.3333, 0.1734], ["Si", 0.6667, 0.6667, 0.1734], ["Si", 0.8333, 0.0, 0.1734], ["Si", 0.6667, 0.1667, 0.1734], ["Si", 0.8333, 0.5, 0.1734], ["Si", 0.0, 0.8333, 0.1734], ["Si", 0.0, 0.3333, 0.1734], ["C", 1.0, 0.5, 0.1878], ["C", 0.1667, 0.8333, 0.1878], ["C", 0.0, 0.0, 0.1878], ["C", 0.1667, 0.3333, 0.1878], ["C", 0.3333, 0.6667, 0.1878], ["C", 0.3333, 0.1667, 0.1878], ["C", 0.5, 0.5, 0.1878], ["C", 0.6667, 0.8333, 0.1878], ["C", 0.5, 1.0, 0.1878], ["C", 0.6667, 0.3333, 0.1878], ["C", 0.8333, 0.6667, 0.1878], ["C", 0.8333, 0.1667, 0.1878], ["Si", 1.0, 0.5, 0.2312], ["Si", 0.1667, 0.8333, 0.2312], ["Si", 0.0, 0.0, 0.2312], ["Si", 0.1667, 0.3333, 0.2312], ["Si", 0.3333, 0.6667, 0.2312], ["Si", 0.3333, 0.1667, 0.2312], ["Si", 0.5, 0.5, 0.2312], ["Si", 0.6667, 0.8333, 0.2312], ["Si", 0.5, 1.0, 0.2312], ["Si", 0.6667, 0.3333, 0.2312], ["Si", 0.8333, 0.6667, 0.2312], ["Si", 0.8333, 0.1667, 0.2312], ["C", 0.1667, 0.6667, 0.2457], ["C", 0.3333, 0.0, 0.2457], ["C", 0.1667, 0.1667, 0.2457], ["C", 0.3333, 0.5, 0.2457], ["C", 0.5, 0.8333, 0.2457], ["C", 0.5, 0.3333, 0.2457], ["C", 0.6667, 0.6667, 0.2457], ["C", 0.8333, 0.0, 0.2457], ["C", 0.6667, 0.1667, 0.2457], ["C", 0.8333, 0.5, 0.2457], ["C", 0.0, 0.8333, 0.2457], ["C", 0.0, 0.3333, 0.2457], ["H", 0.1667, 0.6667, 0.2703], ["H", 0.3333, 0.0, 0.2703], ["H", 0.1667, 0.1667, 0.2703], ["H", 0.3333, 0.5, 0.2703], ["H", 0.5, 0.8333, 0.2703], ["H", 0.5, 0.3333, 0.2703], ["H", 0.6667, 0.6667, 0.2703], ["H", 0.8333, 0.0, 0.2703], ["H", 0.6667, 0.1667, 0.2703], ["H", 0.8333, 0.5, 0.2703], ["H", 0.0, 0.8333, 0.2703], ["H", 0.0, 0.3333, 0.2703], ["O", 0.6808, 0.0162, 0.7213], ["O", 0.4071, 0.3092, 0.8932], ["Hf", 0.6618, 0.2281, 0.8262], ["Hf", 0.8533, 0.0124, 0.6984], ["O", 0.7413, 0.3061, 0.7403], ["Hf", 0.3456, 0.436, 0.8739], ["O", 0.5003, 0.4973, 0.9624], ["O", 0.9898, 0.1422, 0.784], ["O", 0.0148, 0.4152, 0.727], ["O", 0.0079, 0.6784, 0.8986], ["O", 0.2568, 0.2317, 0.7584], ["O", 0.8934, 0.8939, 0.9019], ["O", 0.5273, 0.4152, 0.7192], ["O", 0.8419, 0.1704, 0.6686], ["Sc", 0.8223, 0.3339, 0.6941], ["O", 0.0015, 0.4975, 0.9632], ["O", 0.6625, 0.8351, 0.6684], ["O", 0.2653, 0.4417, 0.7225], ["O", 0.2766, 0.7313, 0.7187], ["O", 0.3269, 0.758, 0.8462], ["Sc", 0.0765, 0.0289, 0.7608], ["Hf", 0.7709, 0.2733, 0.9277], ["O", 0.1956, 0.9505, 0.7862], ["Hf", 0.617, 0.0934, 0.7564], ["Hf", 0.5059, 0.6679, 0.9359], ["O", 0.3227, 0.5512, 0.9075], ["O", 0.8567, 0.3391, 0.8496], ["O", 0.5178, 0.5715, 0.8484], ["Hf", 0.0732, 0.0289, 0.8781], ["O", 0.8245, 0.6936, 0.8483], ["Hf", 0.5443, 0.3684, 0.9276], ["O", 0.1583, 0.3395, 0.962], ["O", 0.8328, 0.8261, 0.7157], ["O", 0.4943, 0.982, 0.9634], ["O", 0.8164, 0.664, 0.6663], ["Hf", 0.4736, 0.677, 0.7657], ["Hf", 0.1094, 0.3288, 0.7574], ["O", 0.4594, 0.8646, 0.767], ["O", 0.6053, 0.833, 0.9055], ["O", 0.1256, 0.9192, 0.8469], ["Sc", 0.4896, 0.8411, 0.6945], ["O", 0.9503, 0.0794, 0.8471], ["Hf", 0.5097, 0.8929, 0.868], ["Hf", 0.9794, 0.2634, 0.8697], ["O", 0.667, 0.4165, 0.8388], ["O", 0.0107, 0.1414, 0.726], ["Hf", 0.993, 0.7921, 0.6958], ["O", 0.6834, 0.3369, 0.6671], ["Hf", 0.8191, 0.9812, 0.8092], ["Sc", 0.6983, 0.7425, 0.8758], ["O", 0.5336, 0.0747, 0.8529], ["O", 0.8061, 0.1287, 0.9013], ["Sc", 0.9968, 0.8087, 0.9353], ["Hf", 0.4636, 0.2944, 0.7562], ["Hf", 0.1854, 0.8015, 0.874], ["O", 0.6753, 0.8826, 0.8473], ["Sc", 0.8071, 0.9876, 0.9334], ["O", 0.9742, 0.9814, 0.9601], ["Hf", 0.1821, 0.5339, 0.6957], ["O", 0.1806, 0.9632, 0.9055], ["O", 0.8414, 0.6705, 0.9622], ["O", 0.5591, 0.1785, 0.9171], ["O", 0.9231, 0.607, 0.7201], ["O", 0.1703, 0.4194, 0.8483], ["O", 0.4317, 0.0798, 0.7414], ["O", 0.9865, 0.9808, 0.6675], ["O", 0.1822, 0.3632, 0.6666], ["O", 0.6611, 0.8263, 0.9635], ["O", 0.4973, 0.9872, 0.6672], ["Hf", 0.9155, 0.4995, 0.7583], ["O", 0.7152, 0.0968, 0.7982], ["O", 0.6811, 0.3422, 0.9632], ["O", 0.5662, 0.2336, 0.7882], ["O", 0.5145, 0.4796, 0.78], ["O", 0.0021, 0.4884, 0.6674], ["O", 0.3701, 0.1852, 0.9598], ["O", 0.823, 0.1613, 0.9617], ["O", 0.5337, 0.698, 0.7229], ["O", 0.8357, 0.5881, 0.7897], ["O", 0.9253, 0.8809, 0.7932], ["O", 0.6475, 0.761, 0.7933], ["O", 0.1723, 0.8492, 0.9618], ["Hf", 0.6575, 0.5795, 0.8123], ["Sc", 0.1613, 0.5542, 0.8145], ["O", 0.0463, 0.6374, 0.8406], ["O", 0.4958, 0.5068, 0.6658], ["O", 0.326, 0.1805, 0.6675], ["O", 0.1368, 0.2322, 0.8903], ["Hf", 0.8531, 0.5248, 0.8665], ["Hf", 0.2682, 0.8687, 0.7516], ["Hf", 0.1475, 0.4837, 0.9378], ["O", 0.5965, 0.5814, 0.9089], ["O", 0.3291, 0.6506, 0.9626], ["O", 0.7461, 0.4339, 0.9056], ["O", 0.1147, 0.6846, 0.7782], ["Hf", 0.0292, 0.7818, 0.8079], ["O", 0.3607, 0.8641, 0.9016], ["O", 0.3422, 0.6702, 0.6654], ["O", 0.143, 0.814, 0.6661], ["Sc", 0.3403, 0.3401, 0.6916], ["Sc", 0.6484, 0.6282, 0.6984], ["Sc", 0.3694, 0.0109, 0.9345], ["O", 0.1309, 0.9172, 0.7285], ["O", 0.9903, 0.3966, 0.906], ["O", 0.2791, 0.5265, 0.7821], ["O", 0.9985, 0.4035, 0.7871]]}, "definitions": "The barrier for holes is the channel's valence edge less the insulator's, and that for electrons is the insulator's conduction edge less the channel's. By our own rule, the glass's valence edge passes over one filled level for every 20 anions, which in oxides usually puts it 0.2 to 0.7 eV under the highest, and with nitrogen can put it further. Its conduction edge passes over up to as many empty levels that are spread over fewer than ten atoms.", "run_times": ["r²SCAN and HSE06 on the channel's crystal (8 atoms): 8 s on 16 vCPUs (Intel Xeon).", "melt, quench and vibrations of the glass with PET-MAD, 6 runs (97 atoms): 1,925 to 2,149 s each on 4 vCPUs (AMD EPYC).", "r²SCAN relaxation of the glass in the DFT code, 6 runs (97 atoms): 108 to 354 s each on 16 vCPUs (AMD EPYC, Intel Xeon).", "levels of the glass in the DFT code, once with HSE06 and twice with dielectric-dependent PBE0, 6 runs (97 atoms): 325 to 1,279 s each on 16 vCPUs (AMD EPYC, Intel Xeon).", "melt and quench of the insulator on the channel with PET-MAD, 10 runs (274 atoms): 1,068 to 1,601 s each on 16 vCPUs (AMD EPYC).", "r²SCAN relaxation of the stack in the DFT code, 10 runs (370 atoms): 255 to 606 s each on 16 vCPUs (Intel Xeon)."]}